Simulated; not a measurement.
{"formula": "VMoO2", "space_group": "Pc", "property": "a calculation that gave no result", "of": {"calculation": "a core-hole calculation", "settings": {"element": "O", "functional": "r2scan+u"}}, "method": {"name": "a core-hole calculation in r²SCAN+U, for the crystal as relaxed in r²SCAN+U (U = 1 eV on V and 2.7 eV on Mo)", "program": "our DFT code"}, "notes": ["The remaining notes are on the crystal's structure and ground state.", "In r²SCAN+U, our DFT code puts Mo₂O₃, of which our lists have no measured sample, 0.2 eV per Mo below a mixture of Mo and MoO₂, with the metal at its fitted energy. VASP, whose U acts on other orbitals, puts it 0.1 eV above. So the energy of a reaction in which trivalent Mo changes its valence is unsure by a few tenths of an eV per Mo, which can bear on the energy above the hull.", "The gap in r²SCAN+U may be too narrow, but a U on Mo or W can also open a gap in a crystal that is really a metal.", "r²SCAN+U can choose the wrong magnetic order, or give one to a crystal that really has none.", "With a U, an order of the d orbitals can distort a crystal far more than it really does."], "caution": "The crystal's structure or ground state is in some doubt; see the notes after the results.", "structure": {"cell": {"a": 6.547, "b": 3.053, "c": 5.258, "beta": 106.36}, "sites": [["V", "2a", 0, 0.2474, 0], ["Mo", "2a", 0.4992, 0.2992, 0.5022], ["O", "2a", 0.162, 0.2367, 0.3845], ["O", "2a", 0.837, 0.2738, 0.6134]], "relaxed_in": "r²SCAN+U (U = 1 eV on V and 2.7 eV on Mo)", "starting_structure": "a calculated one from the Alexandria database"}, "ground_state": {"method": "r²SCAN+U", "program": "our DFT code", "energy_above_hull_meV_per_atom": 243, "magnetic_order": "antiferromagnetic"}, "notes_on_the_results": {"notes": ["The electrons did not reach self-consistency.", "The remaining notes are on the crystal's structure and ground state.", "The crystal's relaxation began in space group R-3m with 4 atoms in the primitive cell, and didn't keep that symmetry.", "The lowest calculated mixture of competing phases rests on the fitted energy of Mo, with which that metal's compounds are usually off by 0.1 eV for each of its atoms, and seldom by over 0.3. Alloys and other metal-rich compounds of Mo are left out in r²SCAN+U, and one of them might lower the mixture.", "A U works against bonds between atoms of Mo or W, and favours moments in their place: in our tests with r²SCAN, it removed the pairs of MoO₂'s measured structure, and took the real La₂Mo₂O₇ from 9 to 67 meV per atom above the hull. Here such atoms have moments and lie near enough to bond, so those moments, the structure and any gap may be false, and the crystal may seem more stable than it is."]}, "run_times": {"this_calculation": ["Our DFT code, r²SCAN+U single point (16 atoms, 48 k-points, spin-polarised): 24 s on 4 vCPUs (AMD EPYC).", "Our DFT code, PBEsol+U DFPT permittivity and Born charges with their ground state, unfinished (16 atoms, 160 k-points, spin-polarised): 5.0 h on 16 vCPUs (AMD EPYC).", "Our DFT code, r²SCAN+U ΔSCF core-level binding energy from a ground state and a core-hole run, with its SCF unconverged (96 atoms, 8 k-points, spin-polarised): 31 min on 16 vCPUs (AMD EPYC).", "Together these used 88 vCPU-hours."]}}